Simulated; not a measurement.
{"formula": "Cs2NaCu2Cl6", "space_group": "C2/m", "property": "relaxed structure and formation energy", "method": {"name": "r²SCAN+rVV10", "program": "dft"}, "notes": ["The hull is built from a list of measured and predicted phases of these elements, in the same method. Most of those were relaxed by a learned potential and then loosely by DFT, which in a few left the potential's cell as it was.", "In our tests the cohesive energies of 22 transition metals missed by 0.4 eV per atom on average, and a compound carries its elements' errors in proportion.", "The states at the Fermi level are averaged over about 0.1 eV.", "A label such as Cl1 counts that element's sites, in the structure's order.", "The formation energy is relative to bcc Cs, bcc Na, fcc Cu and Cl₂ molecules.", "Our list of phases has no other structure of this formula, so none was compared.", "r²SCAN binds monovalent Cu in halides too weakly against divalent Cu and the metal, by 0.3 to 0.5 eV for each Cu atom in our tests against measurement. So it makes the real CuCl, CuBr and CuI unstable, and halides with less Cu too stable.", "Without a U, r²SCAN+rVV10 can turn an insulating oxide or halide with moments into a metal.", "r²SCAN+rVV10 can give a metal moments that are too large, or that the real one lacks, and can choose the wrong order."], "caution": "Some of these results are doubtful; see the notes after them.", "values": {"formation_energy_eV_per_atom": -1.58, "energy_above_hull_meV_per_atom": 38, "cohesive_energy_eV_per_atom": 3.29, "band_gap_eV": 0.0, "states_at_fermi_level_per_eV_per_atom": 0.57, "unenhanced_sommerfeld_coefficient_mJ_per_K2_per_mol_of_atoms": 1.34, "density_g_per_cm3": 3.39, "volume_Å3_per_atom": 28.01, "magnetic_order": "ferromagnetic", "kind_of_order_is_decided_in_this_method": false, "net_moment_μB_per_formula_unit": 1.0, "dimensions_of_bonding": 3, "is_polar": false, "nearest_neighbours_Å": {"Cu–Cl": 2.18, "Na–Cl": 2.71, "Cs–Cl": 3.5}, "neighbours": {"Cs": "10 Cl at 3.50 to 3.92 Å and 1 Cu at 3.83 Å [2 more Cl at 4.51 Å]", "Na": "6 Cl (4 at 2.71 and 2 at 2.76 Å) [NaCl₆ octahedron, angles 83 to 97°]", "Cu": "3 Cl (1 at 2.18 and 2 at 2.19 Å) and 1 Cu at 2.77 Å [CuCl₃ trigonal plane]", "Cl1": "1 Cu at 2.18 Å, 1 Na at 2.76 Å and 4 Cs (2 at 3.64, 1 at 3.67 and 1 at 3.92 Å)", "Cl2": "1 Cu at 2.19 Å, 1 Na at 2.71 Å and 3 Cs (1 at 3.50, 1 at 3.60 and 1 at 3.82 Å)"}, "lowest_mixture_of_other_formulas": [{"formula": "Cs3Cu3Cl8", "space_group": "C2/c", "share_of_atoms": 0.764, "formation_energy_eV_per_atom": -1.496, "structure_is_by_analogy": true}, {"formula": "NaCl", "space_group": "Fm-3m", "share_of_atoms": 0.182, "formation_energy_eV_per_atom": -2.147, "structure_is_from": "the Materials Project"}, {"formula": "CsCl", "space_group": "Pm-3m", "share_of_atoms": 0.036, "formation_energy_eV_per_atom": -2.341, "structure_is_from": "the Materials Project"}, {"formula": "Cu", "share_of_atoms": 0.018}], "energy_above_that_mixture_meV_per_atom": 38}, "structure": {"cell": {"a": 12.985, "b": 7.206, "c": 7.585, "beta": 119.76}, "sites": [["Cs", "4i", 0.2305, 0, 0.7121], ["Na", "2a", 0, 0, 0], ["Cu", "4i", 0.4311, 0, 0.29], ["Cl", "4i", 0.2445, 0, 0.2079], ["Cl", "8j", 0.0276, 0.2526, 0.2855]], "relaxed_in": "r²SCAN+rVV10", "before_relaxation": {"source": "a calculated one from the Alexandria database", "space_group": "C2/m", "cell": {"a": 13.132, "b": 7.234, "c": 8.351, "beta": 117.79}, "sites": [["Cs", "4i", 0.2103, 0, 0.6944], ["Na", "2a", 0, 0, 0], ["Cu", "4i", 0.4341, 0, 0.2404], ["Cl", "4i", 0.2491, 0, 0.1518], ["Cl", "8j", 0.0415, 0.2511, 0.2834]]}}, "notes_on_the_results": {"notes": ["DFT reaches this structure both by itself and after a learned potential has taken the relaxation's first steps. No distortion of lower symmetry was looked for, except any that an order of spins or orbitals brings, so the crystal may be unstable against one.", "The crystal's relaxation moved far from the starting structure.", "Through its 6 Cl, Na shares corners with 6 Cu. Through its 3 Cl, Cu shares corners with 3 Na. That count leaves out Cs.", "The magnetic order is undecided, since the lowest states are too close to rank with confidence.", "Its Fermi level lies about 0.2 eV above a gap of about 0.4 eV, with 1 electron between them for every 11 atoms, and about 0.2 eV below a gap of about 3.2 eV, with 1 hole between them for every 11 atoms."], "on_the_method": {"known_error": "On compounds with a large volume per atom in our tests, it missed measured formation enthalpies by 0.06 eV per atom and volumes by 1.7% on average. Its competing phases and elements may have used any of our builds. Put on one zero, their energies agreed within 0.13 meV per atom in nine of ten, but about one magnetic run in fifty ended in another state."}}, "run_times": {"relaxation_and_ground_state": ["The learned potential PET-MAD, first guess at the structure, which DFT may not use (11 atoms): 12 s on 4 vCPUs (Intel Xeon).", "r²SCAN+rVV10 single point, 3 runs (11 atoms): from 16 s (100 k-points, light settings) to 22 s (30 k-points, spin-polarised) on 4 vCPUs (Intel Xeon), summing to 56 s.", "r²SCAN+rVV10 single point, 28 runs (spin-polarised): from 7 s (11 atoms, 100 k-points, light settings) to 2.2 min (44 atoms, 96 k-points) on 16 vCPUs, summing to 9.3 min.", "r²SCAN+rVV10 relaxation, 3 runs (11 atoms, spin-polarised): from 9 s (48 k-points, 2 steps) to 14 s (120 k-points, 6 steps) on 16 vCPUs, summing to 34 s.", "r²SCAN+rVV10 single point with band energies, 2 runs (11 atoms, 384 k-points, spin-polarised): 17 s (bands at 6 k-points) and 53 s (bands at 226 k-points) on 16 vCPUs.", "Together these used 3.0 vCPU-hours."]}}